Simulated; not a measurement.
{"formula": "C8H14ClNO", "space_group": "P2_1", "property": "band gap under pressure", "method": {"name": "r²SCAN+rVV10, from cells of slightly less and more volume with the shape and atoms relaxed, at 0 K", "program": "dft", "known_error": "In our tests of r²SCAN on nine mostly stiff crystals without moments, the gap's dE/d ln V was on average 1.0 eV from the measured one and its dE/dP 7 meV per GPa, though a soft crystal's error per GPa can be many times that."}, "notes": ["Its molecules, chains or layers are only weakly bound to one another, so the modulus, and any slope per GPa, is rough.", "The remaining notes are on the crystal's structure and ground state.", "In a crystal of molecules, the gap in r²SCAN+rVV10 was typically 35 to 45% narrower than by G₀W₀ in our tests."], "caution": "Some of these results are doubtful; see the notes after them.", "values": {"gap_slope_with_pressure_meV_per_GPa": -68.9, "gap_slope_with_log_volume_eV": 0.95, "least_direct_gap_slope_with_log_volume_eV": 0.89, "hydrostatic_bulk_modulus_GPa": 13.7}, "structure": {"cell": {"a": 7.409, "b": 7.228, "c": 8.697, "beta": 105.99}, "sites": [["C", "2a", 0.0531, 0, 0.3439], ["C", "2a", 0.0531, 0.5128, 0.4037], ["C", "2a", 0.094, 0.5281, 0.5697], ["C", "2a", 0.1889, 0.5423, 0.324], ["C", "2a", 0.2786, 0.5734, 0.6504], ["C", "2a", 0.3724, 0.5903, 0.4066], ["C", "2a", 0.416, 0.6053, 0.5726], ["C", "2a", 0.4839, 0.1238, 0.6824], ["H", "2a", -0.0059, 0.4061, 0.7577], ["H", "2a", 0.0891, 0.9783, 0.6642], ["H", "2a", 0.0216, 0.7909, 0.9774], ["H", "2a", 0.091, 0.1313, 0.2981], ["H", "2a", 0.1795, 0.9404, 0.4237], ["H", "2a", 0.1746, 0.9434, 0.9837], ["H", "2a", 0.1524, 0.531, 0.1949], ["H", "2a", 0.2494, 0.6777, 0.8698], ["H", "2a", 0.3139, 0.4561, 0.8755], ["H", "2a", 0.3571, 0.1881, 0.607], ["H", "2a", 0.4443, -0.0062, 0.7291], ["H", "2a", 0.4699, 0.6231, 0.8708], ["H", "2a", 0.4429, 0.1421, 0.3581], ["H", "2a", 0.4583, 0.7126, 0.214], ["O", "2a", 0.1519, 0.8099, 0.9771], ["N", "2a", 0.3308, 0.5832, 0.8246], ["Cl", "2a", 0.2594, 0.2258, 0.0092]], "relaxed_in": "r²SCAN+rVV10", "starting_structure": "a measured one from the Crystallography Open Database"}, "ground_state": {"method": "r²SCAN+rVV10", "program": "dft", "energy_above_hull_meV_per_atom": 94, "band_gap_eV": 4.3, "magnetic_order": "none"}, "notes_on_the_results": {"notes": ["With 2% less and more volume (steps of 0.02 in ln V), and the shape and atoms relaxed, the pressure changes by +0.30 and −0.25 GPa, which is a bulk modulus of 13.7 GPa. Each 1% of volume changes a by 0.27%, b by 0.44% and c by 0.27%, and the angles too.", "The r²SCAN+rVV10 gap changes by −19 meV when squeezed and by +19 meV when stretched, so dE/d ln V is 0.95 eV and dE/dP is −68.9 meV per GPa.", "The least direct gap changes by −17 meV when squeezed and by +19 meV when stretched, so its dE/d ln V is 0.89 eV and its dE/dP is −65.1 meV per GPa.", "A slope of under 1 eV in the volume is within the method's error, so even its sign is unsure.", "The remaining notes are on the crystal's structure and ground state.", "Its volume ends 9% smaller than in the measured structure from which it began. The calculation leaves out thermal and zero-point expansion."]}, "run_times": {"this_property": ["r²SCAN+rVV10 relaxation in a fixed cell, 9 runs (50 atoms, 90 k-points): from 18 s (1 step) to 1.8 min (9 steps) on 16 vCPUs, summing to 8.3 min.", "r²SCAN+rVV10 single point with band energies, 3 runs (50 atoms, 24 k-points): from 11 s (bands at 33 k-points) to 20 s (bands at 32 k-points) on 16 vCPUs, summing to 43 s.", "Together these used 2.4 vCPU-hours."]}}